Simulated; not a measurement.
{"formula": "FeIr3", "space_group": "Pmmn", "property": "magnetic ground state among collinear orders", "method": {"name": "r²SCAN", "program": "dft", "known_error": "On metals of V to Ni other than oxides and halides in our tests, it told rightly whether a magnet has a net moment or is an antiferromagnet in 82 of 96, made strong magnets' net moments 14% too large on average, and gave moments to 13 of 22 that have no magnetic order. Its competing phases and elements may have used any of our builds. Put on one zero, their energies agreed within 0.13 meV per atom in nine of ten, but about one magnetic run in fifty ended in another state."}, "notes": ["The moments are spins alone, and a site's is that within a sphere whose radius is about 0.4 of its atom's shortest bond.", "A label such as Ir1 counts that element's sites, in the structure's order.", "The values with spin–orbit coupling rest on a further run, with no atom moved and the spins started along c. All the others leave it out.", "r²SCAN puts the magnetic metals Cr, Fe and Co too low in energy beside many of their compounds, so one that has been made can seem unstable, most of all where that element is among its competing phases.", "Plain r²SCAN's moments in the antiferromagnetic metals that we tested were about right where the measured ones are large, but 1 to 2 μB too high where those are about 2 μB or less. Plain r²SCAN also gives moments, small or large, to many metals that have no magnetic order."], "caution": "Some of these results are doubtful; see the notes after them.", "structure": {"origin_choice": 2, "cell": {"a": 4.351, "b": 5.42, "c": 4.663}, "sites": [["Fe", "2a", 0.25, 0.25, 0.1674], ["Ir", "2b", 0.25, 0.75, 0.1631], ["Ir", "4e", 0.25, 0.5009, 0.668]], "relaxed_in": "r²SCAN", "starting_structure": "a calculated one from the Open Quantum Materials Database"}, "values": {"magnetic_order": "antiferromagnetic", "kind_of_order_is_decided_in_this_method": true, "net_moment_μB_per_formula_unit": 0.0, "site_moments_μB": {"Fe": [3.14, -3.14], "Ir1": [0.14, -0.14, 0.0], "Ir2": [0.12, -0.12, 0.0]}, "with_spin_orbit": {"sizes_of_spin_moments_μB": {"Fe": 3.12}}, "without_it_on_the_same_k_points": {"sizes_of_spin_moments_μB": {"Fe": 3.14}}, "list_of_orders": [{"order": "parallel spins", "energy_meV_per_magnetic_atom": 0}, {"order": "the ground state's order (spins opposed in 1/4 of the Fe–Fe pairs at 3.82 Å, 1/4 at 4.65 Å and none at 4.67 Å)", "energy_meV_per_magnetic_atom": 1.0}, {"order": "spins opposed in half of the Fe–Fe pairs at 3.82 Å, half at 4.65 Å and none at 4.67 Å", "energy_meV_per_magnetic_atom": 35}, {"order": "spins opposed in all of the Fe–Fe pairs at 3.82 Å, none at 4.65 Å and all at 4.67 Å", "energy_meV_per_magnetic_atom": 39}]}, "ground_state": {"method": "r²SCAN", "program": "dft", "energy_above_hull_meV_per_atom": 46}, "notes_on_the_results": {"notes": ["By their coarse meshes of k-points, the list's energies can be several meV off.", "Another structure of this formula, one from the Materials Project in space group I4/mmm, lies 30 meV per atom below the crystal.", "Another structure of this formula, one from the Materials Project in space group Pm-3m, lies 15 meV per atom below the crystal.", "Spins are opposed in 1/4 of the Fe–Fe pairs at 3.81 Å and in half at 4.35 Å. The spins form (110) layers 3.4 Å apart, two up and two down.", "This is the lowest state found from 12 collinear starts. The list's distances and energies, per Fe, are from rougher runs with fewer k-points, on the structure relaxed from parallel spins. With the two compared states relaxed and with the full k-points, this state lies 4.7 meV per Fe below parallel spins. The list leaves out further states, from +43 up.", "In its magnetic order, a distortion shifts atoms by up to 0.01 Å, which is averaged out in the structure that is given."]}}